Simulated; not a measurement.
{"formula": "Pd9AuBi2", "space_group": "P4/mmm", "property": "orbital make-up of the electronic states", "method": {"name": "r²SCAN, with Löwdin's projections of the states", "program": "our DFT code", "known_error": "In our tests on 61 crystals, our DFT code and VASP agreed within 0.05 eV on a centre and 1 point on a share nine times in ten, but another choice of orbitals often changes a share by 10 to 60% of itself, and typically moves a centre by 0.1 eV, or by 0.3 for an early metal's d and 0.7 for a metal's p."}, "notes": ["Our DFT code projects the states on free atoms' orbitals, made orthogonal by Löwdin's method, and our own script averages over energy, so counts and shares are approximate.", "A shell's centre is the mean energy of the middle 80% of its filled states, over all its element's atoms, and its marks are the means around their 10% and 90% points. Its count includes its share of the bonds, so a formally empty shell has one too.", "Energies are from the Fermi level, and states are counted down to −12 eV, or −17 for Bi 6s and Bi 6p. A shell may have gaps between its marks, so its centre is a mean and needn't be a level. Weight in a distant band can pull a mark far out, and the centre too.", "Densities of states are of both spins, and are converged to about 5%, except beside narrow peaks and in dips. Those at the Fermi level are averaged over about 0.1 eV, so beside a steep edge they take in its tail.", "The rest of the states lies in shells that aren't named, such as most elements' outer s, or in no orbital, as between the atoms. Most metals' empty p shells aren't projected on, so their neighbours' counts and shares take in part of that weight.", "These states are calculated without spin–orbit coupling, which would split Au 5d and Bi 6p."], "structure": {"cell": {"a": 4.051, "c": 12.172}, "sites": [["Pd", "1a", 0, 0, 0], ["Pd", "2e", 0, 0.5, 0.5], ["Pd", "2g", 0, 0, 0.3358], ["Pd", "4i", 0, 0.5, 0.1614], ["Au", "1c", 0.5, 0.5, 0], ["Bi", "2h", 0.5, 0.5, 0.3223]], "relaxed_in": "r²SCAN", "starting_structure": "a calculated one from the Alexandria database"}, "values": {"filled_shells": {"Pd 4d": {"electrons_per_atom": 9.4, "centre_eV": -2.41, "lower_mark_eV": -4.5, "upper_mark_eV": -0.7}, "Au 5d": {"electrons_per_atom": 9.7, "centre_eV": -3.83, "lower_mark_eV": -5.1, "upper_mark_eV": -1.2}, "Bi 6s": {"electrons_per_atom": 1.7, "centre_eV": -11.15, "lower_mark_eV": -12.4, "upper_mark_eV": -2.2}, "Bi 6p": {"electrons_per_atom": 2.9, "centre_eV": -4.48, "lower_mark_eV": -6.0, "upper_mark_eV": -1.5}}, "states_at_the_fermi_level_per_eV_per_atom": 0.53, "mean_states_per_eV_per_atom_in_ranges_from_the_fermi_level": {"−1.5 to 0 eV": 1.49, "−0.3 to 0 eV": 0.96, "0 to 0.3 eV": 0.28, "0 to 1.5 eV": 0.36}, "shares_at_the_fermi_level_percent": {"Pd 4d": 77, "Bi 6p": 7, "Au 5d": 3, "Bi 6s": 1, "the rest": 12}, "states_at_the_fermi_level_per_eV_per_atom_of_its_element": {"Pd 4d": 0.54, "Au 5d": 0.21, "Bi 6s": 0.047, "Bi 6p": 0.22}}, "ground_state": {"method": "r²SCAN", "program": "our DFT code", "energy_above_hull_meV_per_atom": 5, "magnetic_order": "none"}, "notes_on_the_results": {"notes": ["Within 1.5 eV of the Fermi level the density of states, per eV and atom and averaged over about 0.1 eV, is highest (2.28) at the lower end of that range. Within 1.5 eV of the Fermi level it is lowest (0.22) at +0.35 eV."]}, "run_times": {"this_property": ["Our DFT code, r²SCAN single point with density of states (12 atoms, 243 k-points, 1,536-point k-mesh for the density of states): 19 s on 16 vCPUs (AMD EPYC)."]}}